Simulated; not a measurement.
{"formula": "Cu2CdSnTeSe3", "space_group": "Cm", "property": "point defect", "of": {"defect": "F on Se's site", "site": ["Se", "2a", 0.8825, 0, 0.7668]}, "method": {"name": "HSE06 supercell at one k-point, with the atoms held where r²SCAN+rVV10 left them after a search in PBEsol, and corrected for its size", "program": "VASP 6.6.1, with our DFT code for the band gap and the permittivities, our DFT code for the step to the valence-band top, and pydefect 0.10.1 for the correction", "known_error": "Twenty donors' levels were 0.13 eV from measured ones on average, but the eight deeper than 0.1 eV were 0.3 off and the worst 1.2; those tests had no host whose gap r²SCAN closes. Any check of this hybrid's levels against measurement, here or in the notes, used r²SCAN's step from the supercell's highest filled level to the valence-band top. None was repeated with the hybrid's own step, which is used here. That step is calculated in our DFT code, and is taken to be the same in VASP."}, "notes": ["Only the nearest neighbours are listed, so longer bonds may be left out.", "The remaining notes are on the crystal's structure and ground state.", "r²SCAN+rVV10 puts Cu's and Ag's filled d levels too high, so such a compound's gap is typically 0.6 to 1.1 eV too narrow, and can close."], "caution": "Some of these results are doubtful; see the notes after them.", "values": {"host_band_gap_eV": 0.6, "stable_charges": [1, -1], "further_charges_may_be_stable": true, "transition_levels": [{"charges": "+1/-1", "above_valence_band_eV": 0.52, "below_conduction_band_eV": 0.08}]}, "structure": {"cell": {"a": 8.385, "b": 8.365, "c": 7.141, "beta": 125.45}, "sites": [["Cu", "4b", 0, 0.237, 0], ["Cd", "2a", 0.4948, 0, 0.4763], ["Sn", "2a", 0.98, 0, 0.4839], ["Te", "2a", 0.383, 0, 0.777], ["Se", "2a", 0.8825, 0, 0.7668], ["Se", "4b", 0.352, 0.257, 0.2074]], "relaxed_in": "r²SCAN+rVV10", "starting_structure": "a calculated one from the Open Quantum Materials Database"}, "ground_state": {"method": "r²SCAN+rVV10", "program": "our DFT code", "energy_above_hull_meV_per_atom": 21, "magnetic_order": "none"}, "notes_on_the_results": {"notes": ["Charges from +1 to −1 were calculated, in a supercell of 48 atoms whose images lie 11.0 Å apart. There, at one mean-value k-point, away from Γ, VASP relaxed twelve defect structures with PBEsol, and then, with r²SCAN+rVV10, the best at each charge that the defect held. A relaxation stops, often at its first step in the second functional, once it is predicted to gain under 4 meV more in the first or 8 meV in the second, and that gain is counted. One that runs out of steps may have up to 50 meV left. The size correction (after Kumagai and Oba) uses a static permittivity of 13.0 to 13.8 by axis, from our DFT code's perturbation theory with r²SCAN. That functional gives this crystal next to no gap, so the permittivity is a rough one, from a coarse k-mesh that avoids the points of high symmetry. Of two sites it is on the one that is lowest at a charge of +1, by 0.35 eV in PBEsol. Its other charges were started only there, and on another site its levels may differ.", "VASP then ran HSE06 on three of the defect's structures and on the perfect cell, with the atoms held. Those are the states that were stable in r²SCAN or might become so, and the hybrid hasn't tested any other charge. The valence-band top is the perfect cell's highest level, moved by HSE06's own step from its k-point to the true top, and the gap of 0.6 eV is HSE06's by our DFT code. Spin–orbit coupling is left out, and may narrow that gap by up to a few tenths of an eV. The step from the perfect cell's highest filled level to the valence-band top is 0.13 eV, by two HSE06 runs in our DFT code on r²SCAN+rVV10's structures: the perfect supercell at its one k-point, and the crystal's own cell on a k-mesh. Having only one k-point shifts that level, usually downwards through the exact exchange, and counting the step from it cancels that error.", "As the Fermi level rises through the gap, the defect's charge goes from +1 to −1. (+1/−1) lies 0.52 eV above the valence-band top and 0.08 eV below the conduction-band bottom. It takes more than one electron at once, but there the charge 0 lies 0.07 eV higher by a hydrogen-like estimate, so near that a negative U isn't shown.", "Counting from the valence-band top, the study from r²SCAN+rVV10's energies, in the same gap, has (+1/−1) at 0.39 eV.", "At a charge of +1, it has 1 Sn at 2.03 Å and 1 Cd at 2.33 Å, where Se had 2 Cu at 2.40 Å, 1 Sn at 2.58 Å and 1 Cd at 2.66 Å (of which 2 Cu are now 3.77 Å away), and lies 1.1 Å off the site. At a charge of −1, it has 2 Cu at 2.12 Å and 1 Cd at 2.43 Å, where Se had 2 Cu at 2.40 Å, 1 Sn at 2.58 Å and 1 Cd at 2.66 Å (of which 1 Sn is now 2.99 Å away), and lies 0.8 Å off the site.", "The level (+1/−1) lies so near the conduction-band bottom that the charge −1 may not be stable."]}, "run_times": {"this_property": ["Our DFT code, r²SCAN single point (8 atoms, 48 k-points): 13 s on 4 vCPUs (AMD EPYC).", "Our DFT code, r²SCAN single point (8 atoms, 420 k-points): 29 s on 16 vCPUs (AMD EPYC).", "Our DFT code, r²SCAN single point with band energies (8 atoms, 245 k-points, bands at 334 k-points): 28 s on 16 vCPUs (AMD EPYC).", "Our DFT code, r²SCAN single point with band energies, 3 runs (8 atoms): from 28 s (100 k-points, bands at 4 k-points) to 79 s (245 k-points, bands at 5 k-points) on 4 vCPUs, summing to 2.7 min.", "Our DFT code, HSE06 single point with band energies, 2 runs (8 atoms, 75 k-points): 2.2 min (bands at 3 k-points) and 2.6 min (bands at 5 k-points) on 16 vCPUs (AMD EPYC).", "Our DFT code, HSE06 single point (8 atoms, 75 k-points): 1.7 min on 16 vCPUs (AMD EPYC).", "Our DFT code, r²SCAN DFPT permittivity and Born charges with their ground state (8 atoms, 45 k-points): 8.8 min on 4 vCPUs (Intel Xeon 6975P-C).", "Our DFT code, r²SCAN DFPT Γ-point phonons with their ground state (8 atoms, 45 k-points): 36 min on 4 vCPUs (AMD EPYC 9R45).", "pydefect, finite-size charge corrections, 19 runs: 2 to 5 s each on 4 vCPUs (AMD EPYC), summing to 53 s.", "Our DFT code, HSE06 single point of the perfect supercell for the step to the valence-band top (48 atoms, 1 k-point): 37 s on 16 vCPUs (Intel Xeon).", "Our DFT code, HSE06 single point with band edges for the step to the valence-band top (8 atoms, 125 k-points): 80 s on 16 vCPUs (Intel Xeon).", "Its runs, timed or not, include those on the perfect crystal, and the semilocal search for the defect's structures."]}}